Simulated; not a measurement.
{"material": "amorphous Hf₀.₆Mg₀.₄O₁.₆ on monolayer WS₂", "family": "amorphous insulators on monolayer channels", "design": {"channel": "WS2", "host": "Hf", "guest": "Mg", "share": 0.4, "nitrogen": 0}, "what": "one cell of amorphous Hf₀.₆Mg₀.₄O₁.₆", "formula": "Hf24Mg16O64", "method": "Quenched from the melt with the learned potential PET-MAD, which also gave the vibrations, and relaxed with its cell in r²SCAN (our DFT code). The gap with vibrations is from one snapshot, so its difference from the gap at rest is noisy. A gap is at Γ. It passes over one filled level for every 20 anions, and up to as many empty ones that are spread over fewer than ten atoms. The optical permittivity is from r²SCAN in VASP.", "check_against_measurements": {"summary": "This method failed its check, against 20 barriers for holes by photoemission on MoS₂ and WS₂ of one or more layers. A change of insulator was 1.31 eV off (root mean square), where 0.5 was allowed and predicting no change gives 1.28. The values were 1.0 eV off, and the worst, one each of TiO₂ and ZnO, 2.5 eV. Three changes of channel on silica were 0.95 eV off, against 0.57. Six conduction edges by internal photoemission were from 0.4 eV too low to 1.4 eV too high. These figures are from before hydrogen was tethered to the anions in the melt. The channel's gap, which the barrier for electrons subtracts, is unchecked, as are the density, the permittivity and the bonds.", "properties": {}}, "caveats": ["By our own rule, a cell is partly crystallised if its cations' strongest Bragg peak is over half a perfect crystal's. Glassy ones have 0.15 to 0.4 of it, and some lie between.", "The hybrid's gaps of these glasses can miss those of real films by about 2 eV either way. Silica's is 9.9 eV against a measured 8.9 (Afanas'ev and Stesmans, 2000)."], "quench_ps": 14.1, "partly_crystallised": false, "density_g_cm3": 7.378, "optical_permittivity_zz": 3.724, "gap_ev": {"r2scan": 4.513, "hse06": 5.562, "dielectric_dependent_pbe0": 6.486, "dielectric_dependent_pbe0_with_vibrations": 6.248}, "cations": {"Hf": {"anions_around": 6.458, "median_bond_angstrom": 2.117}, "Mg": {"anions_around": 5.125, "median_bond_angstrom": 2.036}}, "largest_force_left_ev_angstrom": 0.027, "structure_from_learned_potential": {"lattice_angstrom": [[10.911, 0.0, 0.0], [0.0, 10.911, 0.0], [0.0, 0.0, 10.911]], "sites_fractional": [["O", 0.7166, 0.669, 0.1487], ["Hf", 0.6919, 0.1699, 0.7667], ["Hf", 0.8926, 0.959, 0.6855], ["Hf", 0.8982, 0.6339, 0.091], ["O", 0.3211, 0.7357, 0.2429], ["O", 0.1475, 0.452, 0.4976], ["O", 0.0081, 0.5313, 0.2908], ["Hf", 0.574, 0.3024, 0.2879], ["Hf", 0.2055, 0.0717, 0.6108], ["Mg", 0.3281, 0.4899, 0.4568], ["O", 0.8575, 0.1541, 0.6646], ["O", 0.9424, 0.2704, 0.3542], ["Hf", 0.8345, 0.2343, 0.4903], ["Mg", 0.6992, 0.6515, 0.3206], ["O", 0.4725, 0.6595, 0.0559], ["O", 0.3074, 0.6909, 0.5171], ["O", 0.9027, 0.399, 0.5698], ["O", 0.6458, 0.538, 0.6508], ["Hf", 0.4913, 0.4787, 0.7577], ["O", 0.971, 0.4866, 0.7908], ["Mg", 0.3916, 0.7874, 0.6592], ["Hf", 0.0786, 0.8955, 0.1735], ["O", 0.7136, 0.8465, 0.3448], ["O", 0.4966, 0.3812, 0.1258], ["O", 0.239, 0.8878, 0.6834], ["Mg", 0.6133, 0.4778, 0.473], ["O", 0.7825, 0.0747, 0.4131], ["Mg", 0.9005, 0.9059, 0.9473], ["O", 0.2912, 0.8221, 0.9632], ["Hf", 0.9803, 0.5408, 0.4744], ["O", 0.4189, 0.1879, 0.2002], ["O", 0.6202, 0.525, 0.8946], ["Mg", 0.8626, 0.13, 0.2494], ["O", 0.7872, 0.0053, 0.8326], ["O", 0.5658, 0.6449, 0.4393], ["O", 0.9989, 0.8617, 0.7993], ["O", 0.2512, 0.9737, 0.1944], ["Hf", 0.6, 0.5312, 0.0855], ["O", 0.6858, 0.188, 0.1927], ["O", 0.4215, 0.6558, 0.7765], ["O", 0.2919, 0.185, 0.4653], ["Mg", 0.8829, 0.9128, 0.4074], ["Hf", 0.6912, 0.7144, 0.5734], ["O", 0.9736, 0.9922, 0.2766], ["Mg", 0.0002, 0.6795, 0.7737], ["O", 0.4716, 0.9206, 0.3481], ["Hf", 0.1817, 0.6254, 0.2333], ["O", 0.022, 0.9417, 0.5516], ["O", 0.9856, 0.2641, 0.895], ["Hf", 0.5472, 0.1199, 0.0699], ["O", 0.2487, 0.9586, 0.46], ["O", 0.5565, 0.9434, 0.0973], ["Mg", 0.7015, 0.8511, 0.1623], ["O", 0.0601, 0.9782, 0.0104], ["O", 0.3585, 0.1533, 0.6785], ["O", 0.175, 0.1023, 0.8109], ["O", 0.6757, 0.3105, 0.4654], ["O", 0.4286, 0.1418, 0.9373], ["O", 0.3723, 0.441, 0.6243], ["Hf", 0.1549, 0.804, 0.517], ["O", 0.9971, 0.4626, 0.0575], ["O", 0.4636, 0.3736, 0.424], ["O", 0.1713, 0.2811, 0.2476], ["O", 0.7886, 0.3355, 0.7986], ["O", 0.872, 0.6575, 0.9198], ["Hf", 0.3301, 0.6505, 0.9373], ["Hf", 0.4726, 0.237, 0.5575], ["Hf", 0.3462, 0.0559, 0.3316], ["Mg", 0.0091, 0.3588, 0.211], ["O", 0.0736, 0.7117, 0.1071], ["O", 0.5507, 0.2976, 0.7257], ["Hf", 0.6177, 0.9751, 0.4608], ["Mg", 0.1354, 0.2802, 0.4265], ["O", 0.0598, 0.659, 0.5971], ["Hf", 0.9878, 0.3072, 0.7163], ["O", 0.2081, 0.2848, 0.0002], ["Hf", 0.8286, 0.2973, 0.9946], ["O", 0.6092, 0.0978, 0.6165], ["O", 0.7748, 0.4588, 0.0515], ["O", 0.8192, 0.685, 0.7032], ["Hf", 0.1196, 0.4462, 0.9252], ["Mg", 0.4273, 0.7509, 0.3913], ["O", 0.1713, 0.6045, 0.8337], ["Hf", 0.3048, 0.3558, 0.1524], ["O", 0.2371, 0.5247, 0.0624], ["O", 0.545, 0.8408, 0.5792], ["O", 0.9371, 0.2134, 0.1126], ["O", 0.7777, 0.8865, 0.5673], ["O", 0.0903, 0.7631, 0.3485], ["O", 0.2943, 0.4873, 0.2833], ["Mg", 0.204, 0.5153, 0.6659], ["O", 0.6487, 0.4734, 0.2773], ["O", 0.1649, 0.3558, 0.7588], ["O", 0.3682, 0.4216, 0.8822], ["Hf", 0.3121, 0.237, 0.8394], ["Mg", 0.1723, 0.9218, 0.8612], ["Hf", 0.7816, 0.5336, 0.8013], ["O", 0.8745, 0.834, 0.1064], ["O", 0.0705, 0.1985, 0.5804], ["O", 0.6805, 0.1889, 0.9541], ["Mg", 0.3899, 0.8506, 0.1196], ["O", 0.8134, 0.629, 0.4551], ["O", 0.5203, 0.1344, 0.405], ["Mg", 0.0798, 0.1537, 0.0005]]}, "structure_after_r2scan": {"lattice_angstrom": [[10.782, 0.15, -0.22], [0.15, 10.506, -0.014], [-0.22, -0.014, 11.326]], "sites_fractional": [["O", 0.7147, 0.6742, 0.155], ["Hf", 0.6971, 0.1693, 0.7637], ["Hf", 0.8898, 0.9508, 0.6781], ["Hf", 0.8962, 0.6316, 0.1058], ["O", 0.2433, 0.7159, 0.3476], ["O", 0.1524, 0.4845, 0.4427], ["O", 0.9713, 0.5294, 0.2778], ["Hf", 0.5803, 0.3032, 0.2946], ["Hf", 0.1954, 0.0651, 0.5983], ["Mg", 0.3885, 0.5204, 0.4521], ["O", 0.8655, 0.1525, 0.6641], ["O", 0.9709, 0.2518, 0.3431], ["Hf", 0.8743, 0.2248, 0.4816], ["Mg", 0.6695, 0.6619, 0.3219], ["O", 0.4622, 0.6714, 0.0754], ["O", 0.3135, 0.6777, 0.559], ["O", 0.9098, 0.4076, 0.5671], ["O", 0.6399, 0.5398, 0.6628], ["Hf", 0.4886, 0.4766, 0.7632], ["O", 0.9604, 0.4945, 0.7984], ["Mg", 0.3898, 0.7952, 0.6787], ["Hf", 0.0794, 0.8909, 0.1579], ["O", 0.7142, 0.8496, 0.3362], ["O", 0.5139, 0.3566, 0.1048], ["O", 0.2312, 0.8876, 0.6809], ["Mg", 0.6574, 0.4708, 0.4852], ["O", 0.7969, 0.0686, 0.4122], ["Mg", 0.8913, 0.8776, 0.9343], ["O", 0.2925, 0.832, 0.9579], ["Hf", 0.9661, 0.5625, 0.4614], ["O", 0.4128, 0.184, 0.2031], ["O", 0.6179, 0.5233, 0.9027], ["Mg", 0.8684, 0.1225, 0.2436], ["O", 0.7791, 0.9947, 0.8162], ["O", 0.5436, 0.6386, 0.4485], ["O", 0.9991, 0.8578, 0.7934], ["O", 0.26, 0.9566, 0.1921], ["Hf", 0.5981, 0.532, 0.0907], ["O", 0.6873, 0.1793, 0.2004], ["O", 0.4235, 0.6606, 0.7922], ["O", 0.2879, 0.1839, 0.456], ["Mg", 0.8932, 0.8979, 0.4009], ["Hf", 0.6753, 0.7149, 0.5803], ["O", 0.9895, 0.9813, 0.2768], ["Mg", 0.0062, 0.6747, 0.7661], ["O", 0.4768, 0.9116, 0.3396], ["Hf", 0.1762, 0.5683, 0.2604], ["O", 0.0283, 0.9522, 0.5566], ["O", 0.9892, 0.272, 0.8908], ["Hf", 0.5536, 0.1399, 0.064], ["O", 0.2617, 0.9435, 0.4613], ["O", 0.563, 0.9555, 0.0917], ["Mg", 0.7076, 0.8614, 0.1614], ["O", 0.0582, 0.9685, 0.9987], ["O", 0.3492, 0.1426, 0.6744], ["O", 0.1641, 0.1081, 0.8025], ["O", 0.7278, 0.3169, 0.4177], ["O", 0.4238, 0.1385, 0.9363], ["O", 0.3743, 0.4258, 0.6208], ["Hf", 0.1555, 0.7868, 0.5104], ["O", 0.9964, 0.4623, 0.0497], ["O", 0.5054, 0.3736, 0.4512], ["O", 0.1696, 0.3412, 0.236], ["O", 0.7836, 0.3413, 0.7967], ["O", 0.8599, 0.6713, 0.9333], ["Hf", 0.3277, 0.65, 0.942], ["Hf", 0.4618, 0.2337, 0.5635], ["Hf", 0.3492, 0.05, 0.3281], ["Mg", 0.9925, 0.3558, 0.2011], ["O", 0.0778, 0.6988, 0.1471], ["O", 0.5358, 0.2849, 0.7407], ["Hf", 0.6281, 0.9796, 0.4506], ["Mg", 0.1437, 0.2968, 0.4098], ["O", 0.0676, 0.6404, 0.6073], ["Hf", 0.9857, 0.3135, 0.715], ["O", 0.2136, 0.2787, 0.9924], ["Hf", 0.8351, 0.3035, 0.9866], ["O", 0.6172, 0.1101, 0.6066], ["O", 0.7766, 0.456, 0.0714], ["O", 0.811, 0.7018, 0.71], ["Hf", 0.119, 0.4491, 0.9242], ["Mg", 0.4096, 0.7759, 0.4318], ["O", 0.16, 0.6218, 0.858], ["Hf", 0.3186, 0.3536, 0.1377], ["O", 0.2412, 0.5228, 0.0662], ["O", 0.5321, 0.8497, 0.5744], ["O", 0.9373, 0.2041, 0.1033], ["O", 0.7743, 0.8791, 0.556], ["O", 0.0003, 0.7431, 0.411], ["O", 0.3523, 0.4828, 0.274], ["Mg", 0.2128, 0.518, 0.6311], ["O", 0.6253, 0.4858, 0.2681], ["O", 0.1618, 0.3712, 0.7505], ["O", 0.3607, 0.4291, 0.8798], ["Hf", 0.3106, 0.2344, 0.8292], ["Mg", 0.1673, 0.9197, 0.8494], ["Hf", 0.7768, 0.5505, 0.8117], ["O", 0.8791, 0.8401, 0.1043], ["O", 0.0695, 0.216, 0.5679], ["O", 0.6896, 0.1875, 0.9509], ["Mg", 0.4031, 0.8668, 0.0973], ["O", 0.7798, 0.6121, 0.4627], ["O", 0.518, 0.1364, 0.4055], ["Mg", 0.0832, 0.1476, 0.9822]]}, "run_times": ["r²SCAN and HSE06 on the channel in our DFT code, 2 runs (3 to 12 atoms): 22 to 28 s each on 16 vCPUs (AMD EPYC, Intel Xeon).", "melt, quench and vibrations of the glass with PET-MAD, 6 runs (104 atoms): 1,534 to 2,556 s each on 4 vCPUs (AMD EPYC).", "r²SCAN relaxation of the glass in our DFT code, 6 runs (104 atoms): 89 to 651 s each on 16 vCPUs (AMD EPYC, Intel Xeon).", "levels of the glass in our DFT code, once with HSE06 and twice with dielectric-dependent PBE0, 6 runs (104 atoms): 507 to 1,567 s each on 16 vCPUs (AMD EPYC, Intel Xeon).", "melt and quench of the film with PET-MAD, 16 runs (129 atoms): 1,601 to 2,731 s each on 4 vCPUs (AMD EPYC).", "relaxation of the sheet on the film with PET-MAD and D3, 16 runs (165 atoms): 319 to 992 s each on 4 vCPUs (AMD EPYC).", "r²SCAN+rVV10 relaxation of the stack in our DFT code, 16 runs (165 atoms): 70 to 159 s each on 16 vCPUs (AMD EPYC, Intel Xeon)."]}